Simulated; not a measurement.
{"material": "amorphous SiO₂/largely crystalline HfO₂ with an oxide layer of 75% Al and 25% Ti", "family": "dipole layers between amorphous silica and largely crystalline hafnia", "design": {"dopant": "Al", "codopant": "Ti", "share": 25}, "added_cations_1e14_per_cm2": {"Al": 5.44, "Ti": 1.81}, "method": "Learned potentials made this structure. NEP89 quenched the two films, and PET-MAD relaxed them, and then, with every mass set to 25 u, melted the middle of the stack at 5000 K, held it at 3200 K for 4.5 ps, cooled it to 1400 K in 9 ps and then to 100 K, and relaxed it. r²SCAN at 500 eV (PAW, Γ point, dipole correction) then relaxed it for up to 12 steps, towards 0.12 eV/Å. Atoms tagged 0 stayed where the potentials put them, and those tagged 2 moved as one body. The undoped stacks' and crystalline oxides' values were calculated beforehand in the DFT code, with the same PAW files. A threshold shift is the vacuum step of a blank, which is the same stack with a layer of HfO₂, less this stack's.", "check_against_measurements": "This method missed its check: for six elements, differences between mean shifts were 0.32 V off, where 0.25 was allowed and predicting no change gives 0.44. That supports a large change's direction, and not its size. The other quantities are unchecked. Measured with Al alone, in other stacks: +40 mV for each 10¹⁴/cm² (Suarez-Segovia et al., IEEE Electron Device Letters), and +0.12 V for 0.56 nm of its oxide (Zheng et al., IEEE Transactions on Electron Devices, 2022). Measured with Ti alone, in other stacks: about +0.25 V for 1 nm of its oxide (Maeng et al., Applied Physics Letters 96, 082905, 2010).", "limits": "There is no silicon channel, gate metal or fixed charge, and the layer was put at the interface by hand. The potentials have no explicit long-range electrostatics. PET-MAD's energies favour large dipoles more than r²SCAN's do, so it probably exaggerates differences between layers. The slab's free faces can set its gap. The melt's height is fixed by an assumed volume for each oxide, which the added thickness mostly repeats.", "note": "This is one small glass. Its step scatters from glass to glass by 0.6 to 1.2 V, depending on the layer, so only the mean of many is a prediction. A state's shares are as the DFT code divides it among the atoms, and another division would give other shares.", "zero_of_the_shifts": "The blank only adds HfO₂ to HfO₂, which should shift nothing, yet its vacuum step lies 0.26 ± 0.05 V from that of the stack with no layer, for an unknown cause. So the zero of these shifts is unsure by about that much, and those from the blank were mostly more negative than the measured ones.", "threshold_shift_of_all_cells_V": {"mean": 0.167, "standard_error": 0.069, "cells": 128, "mean_from_the_stack_with_no_layer": 0.431}, "r2SCAN": {"vacuum_step_hafnia_less_silica_eV": -1.81, "slab_gap_eV": 2.792, "highest_filled_state_shares": {"Si": 0.01, "O": 0.95, "Hf": 0.01, "Al": 0.04, "Ti": 0.0}, "lowest_empty_state_shares": {"Si": 0.01, "O": 0.2, "Hf": 0.04, "Al": 0.0, "Ti": 0.75}, "threshold_shift_V": -0.022, "largest_force_left_eV_per_angstrom": 0.529, "dopants": {"Al": {"effective_coordination_number": 4.07, "oxygen_bond_angstrom": 1.779, "share_of_its_oxygens_on_Si": 0.45, "share_of_its_oxygens_on_Hf": 0.45}, "Ti": {"effective_coordination_number": 3.93, "oxygen_bond_angstrom": 1.858, "share_of_its_oxygens_on_Si": 0.5, "share_of_its_oxygens_on_Hf": 0.5}}, "Si_O_Si_bridges": 40, "oxygens_on_one_Si": 17, "O_O_bonds": 0}, "structure_from_the_learned_potentials": {"cell_angstrom": [10.5, 10.5, 29.0], "elements": "Si O O O O Si O Si O O O O O O O O Si O O O O Si Si O Si Si Si Si O O O O O O O O O Si O O O Si Si O O O Si O Si Si Si Si O O Si O O O O O O O Si Si O O Si Si O Si O O Hf O O O Hf O O Hf O Hf Hf Hf O O O Hf Hf Hf O O O O O O O O O O O Hf O Hf Hf O O O Hf Hf O Hf O Hf O O O O O Hf Hf O O O O O Hf O O O O Hf Hf O Hf O O O O O O O Hf Hf Al Ti Ti Al Al O O O O O O O O Al Al O O O O O Al", "tags": "111110011001101000000000011101110111111111001001100110110110101100000001212111111121211212121212122122221121111111212222212221112212211122221222111111111111111111111", "positions_angstrom": [[2.612, 9.78, 11.193], [3.002, 3.77, 11.232], [8.133, 8.131, 12.873], [2.461, 8.145, 11.16], [3.958, 10.454, 10.548], [8.188, 0.898, 7.023], [1.486, 5.811, 5.374], [1.902, 3.322, 14.806], [10.42, 7.534, 11.561], [5.612, 6.841, 7.37], [10.018, 4.666, 8.633], [5.776, 3.306, 10.683], [2.554, 1.861, 15.152], [2.063, 1.444, 7.994], [8.773, 9.186, 10.52], [3.98, 1.221, 6.045], [5.26, 0.381, 6.616], [0.76, 6.857, 7.689], [5.217, 0.581, 8.216], [10.128, 4.132, 6.127], [8.543, 2.496, 7.349], [6.962, 6.324, 8.169], [1.515, 7.2, 6.283], [6.756, 0.891, 6.211], [4.861, 9.972, 9.325], [1.379, 6.934, 11.247], [9.777, 2.654, 10.772], [9.525, 0.81, 13.414], [9.312, 0.175, 6.048], [9.3, 7.941, 18.06], [8.601, 4.496, 14.51], [0.392, 3.804, 11.006], [3.102, 7.544, 6.497], [9.986, 9.928, 12.692], [1.349, 3.432, 13.332], [2.679, 10.144, 12.746], [6.252, 9.43, 9.941], [7.126, 5.0, 13.944], [1.47, 10.405, 10.247], [10.329, 1.693, 9.532], [6.778, 5.496, 9.615], [1.64, 4.204, 11.933], [1.259, 4.335, 6.087], [4.125, 8.691, 8.632], [1.501, 6.014, 9.906], [7.865, 5.227, 7.303], [2.407, 1.551, 6.364], [8.912, 8.198, 15.448], [7.653, 8.002, 14.421], [0.943, 5.465, 8.51], [9.067, 4.085, 7.382], [7.723, 9.166, 9.327], [4.354, 1.939, 12.933], [0.387, 9.993, 7.913], [9.334, 8.682, 11.939], [8.021, 0.797, 14.001], [1.448, 0.438, 5.668], [9.592, 1.886, 12.178], [0.618, 3.214, 15.87], [7.754, 7.709, 8.602], [8.372, 3.423, 10.412], [8.077, 10.421, 8.368], [7.028, 4.301, 10.743], [2.338, 2.954, 18.686], [0.643, 8.482, 5.73], [5.111, 9.277, 6.291], [0.287, 9.986, 6.29], [4.492, 8.036, 7.175], [2.027, 2.975, 5.63], [0.948, 0.635, 8.914], [1.867, 4.512, 7.59], [1.093, 8.456, 14.366], [8.587, 9.742, 22.088], [9.01, 2.794, 19.938], [4.706, 9.736, 23.574], [3.509, 2.703, 19.896], [0.074, 8.171, 19.618], [6.351, 9.841, 19.524], [8.126, 2.523, 16.247], [2.344, 6.262, 18.121], [4.304, 0.582, 17.822], [5.138, 8.041, 19.414], [0.752, 0.981, 23.185], [2.567, 9.98, 18.209], [7.472, 0.994, 21.804], [8.805, 6.064, 19.951], [6.679, 7.974, 17.872], [6.004, 0.988, 23.198], [7.698, 6.256, 18.293], [3.344, 6.227, 22.094], [5.439, 1.129, 15.306], [1.897, 9.729, 23.612], [6.2, 6.207, 19.689], [4.706, 6.23, 23.575], [3.687, 6.292, 19.666], [1.898, 6.226, 23.612], [7.009, 0.12, 16.866], [7.151, 6.242, 23.626], [1.901, 2.727, 23.611], [0.855, 6.265, 19.641], [4.756, 4.486, 21.61], [0.754, 7.979, 23.189], [4.752, 0.984, 21.613], [0.753, 4.479, 23.188], [10.241, 1.14, 19.535], [3.532, 7.348, 14.076], [4.709, 2.738, 23.567], [6.25, 4.856, 17.58], [8.036, 9.625, 18.221], [0.326, 8.259, 16.058], [1.841, 1.612, 17.811], [5.17, 0.972, 19.56], [7.054, 6.499, 14.518], [10.238, 4.464, 19.498], [9.999, 0.993, 21.601], [1.012, 2.765, 19.788], [10.004, 7.987, 21.605], [4.756, 7.978, 21.616], [9.956, 9.742, 23.559], [6.003, 4.489, 23.2], [8.589, 6.242, 22.093], [4.085, 8.54, 17.713], [7.474, 7.99, 21.808], [7.152, 2.74, 23.62], [7.149, 9.74, 23.617], [1.066, 10.012, 19.647], [5.156, 4.365, 19.423], [3.731, 9.709, 19.998], [2.225, 0.979, 21.797], [9.958, 6.237, 23.567], [6.137, 2.699, 19.559], [8.587, 2.743, 22.089], [3.342, 9.73, 22.095], [1.425, 6.48, 16.177], [5.252, 9.697, 16.268], [3.028, 4.448, 15.057], [10.001, 4.49, 21.604], [2.23, 7.977, 21.804], [7.474, 4.496, 21.809], [2.226, 4.478, 21.798], [1.53, 8.11, 18.116], [9.96, 2.738, 23.561], [6.005, 7.986, 23.202], [3.342, 2.73, 22.09], [2.73, 8.866, 13.961], [9.263, 3.78, 16.015], [4.885, 4.544, 16.338], [3.963, 1.054, 14.313], [1.039, 1.212, 16.052], [9.008, 9.735, 20.028], [7.091, 4.867, 12.315], [1.243, 10.034, 16.593], [9.466, 0.532, 17.843], [9.19, 4.84, 17.626], [3.992, 6.106, 16.612], [5.904, 4.272, 14.784], [1.574, 4.37, 18.212], [4.411, 2.901, 11.591], [2.863, 6.232, 15.138], [3.642, 9.936, 15.068], [1.687, 5.789, 12.368], [6.395, 8.889, 14.898], [3.913, 3.7, 17.79], [10.498, 1.03, 14.67], [7.196, 1.231, 15.448]]}, "structure_after_r2SCAN": {"cell_angstrom": [10.5, 10.5, 29.0], "elements": "Si O O O O Si O Si O O O O O O O O Si O O O O Si Si O Si Si Si Si O O O O O O O O O Si O O O Si Si O O O Si O Si Si Si Si O O Si O O O O O O O Si Si O O Si Si O Si O O Hf O O O Hf O O Hf O Hf Hf Hf O O O Hf Hf Hf O O O O O O O O O O O Hf O Hf Hf O O O Hf Hf O Hf O Hf O O O O O Hf Hf O O O O O Hf O O O O Hf Hf O Hf O O O O O O O Hf Hf Al Ti Ti Al Al O O O O O O O O Al Al O O O O O Al", "tags": "111110011001101000000000011101110111111111001001100110110110101100000001212111111121211212121212122122221121111111212222212221112212211122221222111111111111111111111", "positions_angstrom": [[2.65, 9.73, 11.148], [2.884, 3.63, 11.2], [8.35, 7.884, 12.731], [2.541, 8.082, 11.188], [3.95, 10.477, 10.522], [8.188, 0.898, 7.023], [1.486, 5.811, 5.374], [1.964, 2.901, 14.688], [10.52, 7.531, 11.332], [5.612, 6.841, 7.37], [10.018, 4.666, 8.633], [5.731, 3.376, 10.783], [2.411, 1.347, 14.86], [2.063, 1.444, 7.994], [8.796, 9.227, 10.497], [3.98, 1.221, 6.045], [5.26, 0.381, 6.616], [0.76, 6.857, 7.689], [5.217, 0.581, 8.216], [10.128, 4.132, 6.127], [8.543, 2.496, 7.349], [6.962, 6.324, 8.169], [1.515, 7.2, 6.283], [6.756, 0.891, 6.211], [4.861, 9.972, 9.325], [1.456, 6.846, 11.209], [9.703, 2.639, 10.645], [9.366, 0.738, 13.203], [9.312, 0.175, 6.048], [9.683, 7.597, 17.604], [8.864, 4.026, 14.197], [0.253, 3.814, 11.006], [3.102, 7.544, 6.497], [10.067, 9.869, 12.66], [1.243, 3.289, 13.31], [2.858, 9.978, 12.738], [6.25, 9.427, 9.943], [7.47, 4.789, 13.756], [1.464, 10.384, 10.27], [10.34, 1.702, 9.454], [6.737, 5.489, 9.576], [1.538, 4.083, 11.926], [1.259, 4.335, 6.087], [4.125, 8.691, 8.632], [1.621, 5.948, 9.874], [7.865, 5.227, 7.303], [2.407, 1.551, 6.364], [9.071, 8.342, 15.29], [7.904, 7.774, 14.272], [0.943, 5.465, 8.51], [9.067, 4.085, 7.382], [7.722, 9.17, 9.321], [4.234, 1.84, 12.871], [0.387, 9.993, 7.913], [9.453, 8.63, 11.827], [7.817, 0.586, 13.567], [1.448, 0.438, 5.668], [9.516, 1.794, 11.993], [0.806, 2.844, 15.888], [7.754, 7.709, 8.602], [8.292, 3.334, 10.214], [8.077, 10.421, 8.368], [7.035, 4.289, 10.659], [2.733, 2.652, 18.338], [0.643, 8.482, 5.73], [5.111, 9.277, 6.291], [0.287, 9.986, 6.29], [4.492, 8.036, 7.175], [2.027, 2.975, 5.63], [0.948, 0.635, 8.914], [1.867, 4.512, 7.59], [1.221, 8.082, 13.972], [9.029, 9.454, 21.65], [9.442, 2.489, 19.512], [5.149, 9.447, 23.136], [3.928, 2.416, 19.518], [0.418, 7.849, 19.178], [6.759, 9.542, 19.037], [7.791, 2.34, 15.944], [2.732, 5.998, 17.736], [4.6, 0.242, 17.438], [5.556, 7.721, 19.019], [1.195, 0.692, 22.747], [2.862, 9.661, 17.773], [7.914, 0.705, 21.366], [9.229, 5.799, 19.5], [7.08, 7.66, 17.472], [6.446, 0.7, 22.76], [8.051, 5.896, 17.856], [3.786, 5.938, 21.656], [5.378, 0.69, 14.942], [2.34, 9.44, 23.174], [6.62, 5.873, 19.292], [5.149, 5.942, 23.137], [4.095, 5.971, 19.274], [2.341, 5.937, 23.174], [7.225, -0.197, 16.417], [7.594, 5.954, 23.188], [2.344, 2.439, 23.173], [1.252, 5.98, 19.233], [5.199, 4.198, 21.172], [1.197, 7.691, 22.751], [5.195, 0.695, 21.175], [1.196, 4.19, 22.75], [10.733, 0.892, 19.101], [3.696, 6.912, 13.715], [5.152, 2.45, 23.129], [6.492, 4.575, 17.178], [8.405, 9.325, 17.65], [0.565, 7.909, 15.727], [2.128, 1.223, 17.65], [5.558, 0.64, 19.114], [7.689, 6.183, 14.563], [10.629, 4.178, 19.045], [10.442, 0.704, 21.163], [1.428, 2.543, 19.487], [10.446, 7.699, 21.167], [5.199, 7.69, 21.178], [10.399, 9.454, 23.121], [6.446, 4.2, 22.762], [9.032, 5.954, 21.656], [4.412, 8.128, 17.389], [7.917, 7.702, 21.37], [7.595, 2.451, 23.182], [7.592, 9.451, 23.179], [1.433, 9.665, 19.263], [5.538, 4.024, 19.017], [4.123, 9.421, 19.574], [2.668, 0.69, 21.359], [10.4, 5.948, 23.129], [6.531, 2.377, 19.131], [9.03, 2.454, 21.651], [3.785, 9.441, 21.657], [1.667, 6.124, 15.832], [5.426, 9.313, 15.929], [3.197, 3.963, 14.818], [10.444, 4.202, 21.166], [2.672, 7.689, 21.366], [7.916, 4.207, 21.371], [2.668, 4.19, 21.36], [1.864, 7.807, 17.674], [10.402, 2.45, 23.123], [6.448, 7.697, 22.764], [3.784, 2.442, 21.652], [2.901, 8.427, 13.7], [9.334, 3.143, 15.685], [5.14, 4.176, 15.97], [3.829, 0.593, 14.003], [0.783, 0.863, 15.936], [9.382, 9.482, 19.484], [7.372, 4.901, 12.154], [1.337, 9.701, 16.224], [9.922, 0.49, 17.287], [9.433, 4.393, 17.219], [4.24, 5.727, 16.193], [6.128, 4.099, 14.392], [2.006, 4.085, 17.858], [4.36, 2.898, 11.624], [3.04, 5.762, 14.759], [3.685, 9.429, 14.955], [1.63, 5.677, 12.345], [6.472, 8.44, 14.545], [4.249, 3.259, 17.395], [10.066, 1.202, 14.615], [7.087, 0.989, 15.065]]}, "run_times": ["melt and quench of 2 cells with the learned potential PET-MAD, 64 runs (165 atoms): 2,324 to 6,083 s each on 4 vCPUs (AMD EPYC, Intel Xeon).", "r²SCAN relaxation, 128 runs (165 atoms): 109 to 715 s each on 16 vCPUs (AMD EPYC, Intel Xeon).", "HSE06 single point, 4 runs (165 atoms): 461 to 932 s each on 16 vCPUs (AMD EPYC, Intel Xeon)."]}